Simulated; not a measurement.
{"formula": "Ir2MnGa", "space_group": "P4/mmm", "property": "plasma frequency and Fermi velocity", "method": {"name": "r²SCAN", "program": "The DFT code and BoltzTraP2 26.3.1", "known_error": "In our tests on 28 metals, its plasma frequencies missed the measured ones by 13% in the median and were mostly too high, most of all in the magnets Fe and FeSn, at 1.7 and 2.6 times the measured."}, "notes": ["BoltzTraP2 interpolated the bands from 432 irreducible k-points. The sums over the Fermi surface are at 300 K, without spin–orbit coupling, averaged over magnetic domains. The plasma frequency is Drude's, unscreened. All electrons are taken to have one mean free path λ, which isn't calculated. Correlations that make electrons heavier are left out.", "These are the figures of the magnetic order that is given, and can change much with that order.", "The remaining notes are on the crystal's structure and ground state.", "A non-collinear magnetic order, of which none was calculated, may be lower.", "r²SCAN can give a metal moments that are too large, or that the real one lacks, and can choose the wrong order."], "caution": "The crystal's structure or ground state is in some doubt; see the notes after the results.", "values": {"plasma_frequency_eV": 4.35, "rms_fermi_velocity_1e5_m_per_s": 4.89, "resistivity_times_mean_free_path_1e-16_ohm_m2": 13.6, "lowest_plasma_frequency_eV": 3.97, "highest_plasma_frequency_eV": 4.53, "resistivity_times_mean_free_path_along_best_axis_1e-16_ohm_m2": 12.8, "resistivity_times_mean_free_path_along_worst_axis_1e-16_ohm_m2": 15.5}, "structure": {"cell": {"a": 3.023, "c": 6.09}, "sites": [["Ir", "2g", 0, 0, 0.2573], ["Mn", "1c", 0.5, 0.5, 0], ["Ga", "1d", 0.5, 0.5, 0.5]], "relaxed_in": "r²SCAN", "starting_structure": "a calculated one from the Open Quantum Materials Database"}, "ground_state": {"method": "r²SCAN", "program": "dft", "energy_above_hull_meV_per_atom": 32, "magnetic_order": "antiferromagnetic"}, "notes_on_the_results": {"notes": ["The plasma frequency is 4.53 eV in the ab plane and 3.97 along c, with a root mean square of 4.35. On their own k-mesh, these sums have 0.42 states per eV and atom at the Fermi level.", "The resistivity times λ is 12.8 × 10⁻¹⁶ Ω m² in the ab plane and 15.5 along c, with a harmonic mean of 13.6.", "The remaining notes are on the crystal's structure and ground state.", "The crystal lies 32 meV per atom above another structure of this formula, one from the Materials Project in space group Fm-3m.", "In its magnetic order, a distortion shifts atoms by up to 0.02 Å, which is averaged out in the structure that is given."]}, "run_times": {"this_property": ["r²SCAN single point with band energies, 5 runs (16 atoms, 1,024 k-points, spin-polarised): from 58 s (bands at 64 k-points) to 2.4 min (bands at 320 k-points) on 16 vCPUs (Intel Xeon), summing to 8.9 min.", "BoltzTraP2, band interpolation and Boltzmann transport, 3 runs (16 atoms, 16 bands): from 7 s (64 irreducible k-points) to 12 s (432 irreducible k-points) on 4 vCPUs (AMD EPYC), summing to 27 s.", "Together these used 2.4 vCPU-hours."]}}